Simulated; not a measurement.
{"formula": "Mg2Pt3CuSi4", "space_group": "P-4m2", "property": "optical response and colour of a metal", "method": {"name": "r²SCAN", "program": "dft", "known_error": "In our tests on 21 metals, its reflectance near 633 nm missed the measured one by 4 percentage points in the median, but by 19 to 28 in copper, TiN and AuAl₂, and in an earlier test by 38 in VN."}, "notes": ["The spectrum is that of independent particles, without local fields or spin–orbit coupling. The free electrons' damping isn't calculated, but taken as 0.1 eV. The transitions between bands are smeared by 0.1 eV, and their lifetimes, which would smooth peaks and dips, are left out.", "A reflectance is a flat surface's at normal incidence, and the colour is that of its mirror reflection in daylight. They and ε are means over polarisations. The film is free-standing and has that mean ε, and the sunlight is AM1.5G. The sphere is far smaller than the wavelength, and a value for a range is a mean over photon energy.", "The lowest plasmon is taken as the first energy at which ε₁ rises through zero with an ε₂ under 2, or under 5 if that zero is sharp. The strongest peak of energy loss can lie far higher. Over 8 eV ε₁ often grazes zero, so the plasmon can be many eV wide, and another zero could have counted. Its energy hasn't been tested against measurement."], "structure": {"cell": {"a": 3.859, "c": 10.648}, "sites": [["Mg", "2g", 0, 0.5, 0.2349], ["Pt", "1a", 0, 0, 0], ["Pt", "2g", 0, 0.5, 0.6384], ["Cu", "1b", 0.5, 0.5, 0], ["Si", "1c", 0.5, 0.5, 0.5], ["Si", "1d", 0, 0, 0.5], ["Si", "2g", 0, 0.5, 0.862]], "relaxed_in": "r²SCAN", "starting_structure": "a calculated one from the Alexandria database"}, "values": {"unscreened_plasma_energy_of_free_electrons_eV": 5.7, "least_unscreened_plasma_energy_over_polarisations_eV": 5.47, "polarisation_of_plasmon_and_onset": "none, as they are those of the mean ε", "lowest_plasmon_eV": 18.81, "interband_onset_eV": null, "reflectance_percent": {"450 nm": 44, "550 nm": 59, "633 nm": 68, "650 nm": 69}, "permittivity_at_633_nm": {"ε1": -10, "ε2": 10}, "interband_ε2": {"0.5 eV": 86, "0.75 eV": 47, "1 eV": 37, "1.25 eV": 23, "1.5 eV": 14, "2 eV": 9.4, "3 eV": 6.5, "5 eV": 9.0}, "plasmonic_quality_−ε1/ε2_at_633_nm": 0.98, "colour_CIELAB": {"L*": 82, "a*": -1, "b*": 15, "C*": 15}, "sunlight_absorbed_by_an_opaque_piece_percent": 31, "daylight_through_a_10_nm_film_percent": 39, "width_of_hyperbolic_range_eV": 0.0, "absorption_of_a_small_sphere_in_water_um2_per_um3": {"400 to 700 nm": 30, "700 to 1350 nm": 3.9}, "mean_interband_ε2_from_800_to_2500_nm": 37}, "ground_state": {"method": "r²SCAN", "program": "dft", "energy_above_hull_meV_per_atom": 98, "magnetic_order": "none"}, "notes_on_the_results": {"notes": ["The free electrons' plasma energy is 5.70 eV (5.8 across c and 5.5 along c). The mean ε₁ first rises through zero at 2.96 eV, but with an ε₂ of 6.2 that is too damped to count as a plasmon. The lowest zero that is sharp, or has little loss, is the plasmon at 18.81 eV.", "Up to 8 eV, the mean ε₂ of the transitions between bands has a local peak of 10 at 4.5 eV. It is already over 1 at 0.3 eV, the lowest energy that is looked at, so no onset is given. A clear window, in which it stays under 1 just above the plasmon, is looked for only where the plasmon lies under 5 eV.", "At 633 nm, depending on the polarisation, it reflects 66% across c and 71% along c, a contrast of 5 points.", "Between 0.5 and 5 eV, a small sphere of it in water absorbs with its most prominent peak at 2.75 eV, where its cross-section for each volume is 47 μm² per μm³ and ε is −4.0 + 5.8i for the polarisation that absorbs most. The sphere's plasmon needs ε₁ near −3.5 and a small ε₂.", "From 5.81 eV to 7.72 eV, ε₁ is negative for one polarisation and positive for another, and that is the widest of several such stretches. But to count as hyperbolic it has to be larger in size than ε₂ in both, and no such range is 0.05 eV wide. Within that stretch it comes nearest at 7.12 eV, where ε is 1.0 + 5.4i across c and −1.8 + 5.3i along c."]}, "run_times": {"this_property": ["r²SCAN single point with independent-particle optics (10 atoms, 384 k-points, 192-point k-mesh for the optics, 121 bands, k·p interpolation between the k-points): 2.8 min on 4 vCPUs (Intel Xeon)."]}}